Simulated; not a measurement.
{"material": "P6₃/mmc Ti₂AlC(0001) on Pnma GeSe(100)", "family": "metals on semiconductors and insulators", "design": {"substrate": "GeSe", "film": "Ti2AlC", "fit": 1}, "method": "One abrupt interface between two stoichiometric slabs in vacuum, at 0 K, with the film strained to the substrate. Indices are on the axes of each space group's standard setting. Each crystal was relaxed beforehand in r²SCAN+rVV10 in VASP. The learned potential PET-MAD ranked its faces and endings, and with D3 chose the arrangement, and but for magnetic metals and some other magnets set the film's thinning and inner displacements and each slab's far face, which DFT holds as they are. r²SCAN+rVV10 in our DFT code (PAW, 480 eV, dipole correction) relaxed up to 6 Å on each side of the interface, and the same atoms of each slab alone, for up to three pairs of endings. The values are those of the pair with the highest work of separation less the cost of its two cuts, which is the potential's less what the bare slabs gain in DFT. Band edges are those of the unstrained bulk crystals in HSE06, plus any spin–orbit shift from r²SCAN in VASP, lined up by the atoms' potentials in each slab's middle, and followed to the interface along any field there.", "check_against_measurements": {"summary": "The barriers were compared with published measurements on 249 pairs, whatever face was measured and with a pair's two barriers related by its measured gap, and were 0.45 eV off for electrons and 0.53 for holes (root mean square), with the largest misses on wide gaps. Their differences between two substrates under one metal beat predicting none, though for electrons only narrowly without the gaps of over 5 eV, but those between two metals on one substrate didn't: they were 0.44 eV off against 0.38, though 70% of those measured at 0.2 eV or more had the right sign. The works were compared with those of 62 pairs, mostly from liquid drops on ceramics or glass and then raised by 28% (the median by which the solid metals' calculated surface energies exceed their liquids' measured surface tensions), and were 0.76 J/m² too high on average, most of all on nitrides, SiC and diamond, and their differences were worse than predicting none (1.04 against 0.54 J/m²). The dipole is unchecked. Where two metals' barriers were calculated to differ by 0.65 eV or more, the measured difference was typically a third of that, so a ranking of metals is the calculation's, and may not hold in real contacts. The 25 electron barriers that were calculated at 0.6 eV or less, with 1.5 eV or more for holes, were 0.5 eV too low on average. About a fifth of the library was added after this comparison: most of its magnets, ordered alloys and semimetals, every crystal of over 24 atoms, and those with Pr, Nd or a noble gas. Eleven electron barriers with those metals, seven of them Cr's, were then 0.77 eV off, or 0.43 without Cr on BN, which was 2.2 eV too low. Three more were stopped unfinished.", "properties": {"electron barrier": {"bar": "missed, with an error in a change of substrate of 0.63 eV, against a bar of 0.40 and 1.31 for predicting no change", "least_change_taken_as_resolved": "0.65 eV"}, "hole barrier": {"bar": "missed, with an error in a change of substrate of 0.80 eV, against a bar of 0.40 and 1.71 for predicting no change", "least_change_taken_as_resolved": "0.8 eV"}}, "failed": {"a barrier's change between two metals on one substrate": "an error of 0.44 eV, against a bar of 0.40 and 0.38 for predicting no change", "work of separation": "an error in a change of 1.04 J/m², against a bar of 0.45 and 0.54 for predicting no change"}}, "known_limit": "Against measurements of liquid metals on crystals with a gap, this method's works of separation did worse than predicting no change. They are those of ideal, clean faces, and can be many times the measured ones, above all on diamond, SiC and nitrides.", "warnings": ["Nothing tests how far the two crystals would react in time, or whether this interface could be grown. Other faces, endings or oxygen contents can give very different values."], "caution": "Some of these results are doubtful; see the notes after them.", "substrate": {"formula": "GeSe", "space_group": "Pnma", "lattice_lengths_A": [10.904, 3.785, 4.571], "face": "(100)", "cells_in_the_ending": 1, "outer_planes_before_relaxing": "GeSe, GeSe at 2.6 Å", "on_the_relaxed_bare_face": "each element's outermost atom lies at a depth of 0.0 Å for Ge and 0.2 Å for Se", "hse06_gap_eV": 1.33, "r2scan_rvv10_gap_without_spin_orbit_coupling_eV": 1.04, "spin_orbit_coupling_included": true, "bare_ionisation_energy_eV": 4.97, "bare_electron_affinity_eV": 3.63}, "film": {"formula": "Ti2AlC", "space_group": "P6_3/mmc", "lattice_lengths_A": [3.052, 3.052, 13.682], "face": "(0001)", "cells_in_the_ending": 1, "outer_planes_before_relaxing": "Ti, C at 1.1 Å, Ti at 2.3 Å", "on_the_relaxed_bare_face": "each element's outermost atom lies at a depth of 0.0 Å for Ti, 1.2 Å for C and 4.6 Å for Al", "note": "The lattice lengths are the unstrained crystal's, and the bare levels the strained film's.", "bare_work_function_eV": 4.77}, "fit": "9 cells of Ti₂AlC(0001) on 4 of GeSe(100), with [2-1-10] along [021], in 69.2 Å² and 152 atoms; the film is strained by −0.1% and −4.5% in the plane and +1.3% along its normal", "values": {"electron_barrier_eV": 0.01, "hole_barrier_eV": 1.32, "work_of_separation_J_per_m2": 3.28, "shortest_distance_across_A": 2.46, "interface_dipole_eV": 1.13}, "standard_errors": {"electron_barrier_eV": 0.2, "hole_barrier_eV": 0.2, "interface_dipole_eV": 0.2}, "definitions": {"electron_barrier_eV": "The substrate's conduction edge less the Fermi level.", "hole_barrier_eV": "The Fermi level less the substrate's valence edge.", "work_of_separation_J_per_m2": "The energy to part the interface into two relaxed slabs, with the film still strained.", "shortest_distance_across_A": "The shortest distance between an atom of the substrate and one of the film.", "interface_dipole_eV": "How far joining raises the film's levels against the substrate's, from where a common vacuum level puts them.", "standard_errors": "Rough allowances for tied endings, a field in a slab, charge in r²SCAN's bands or a semimetal's gap on the k-mesh. They aren't statistical, and leave out the method's own error."}, "search": ["the learned potential PET-MAD, with D3's dispersion, relaxed 32 placings of 2 pairs of endings, and has a work of separation of 3.55 J/m² for this one", "GeSe ends, before relaxing and in one cell of its face, in GeSe, GeSe at 2.6 Å", "Ti₂AlC ends, before relaxing and in one cell of its face, in Ti, C at 1.1 Å, Ti at 2.3 Å"], "other_endings": [], "bonding": "shortest distance across 2.46 Å (Ti–Se, the film's atom first); contacts within 1.17 times their covalent radii and 0.7 Å of both atoms' shortest: Ti–Se 17.3 per nm² at 2.46–2.84 Å, Ti–Ge 15.9 per nm² at 2.62–3.07 Å", "structure": {"cell_A": [[7.571, 4.571, 0.0], [-7.571, 4.571, 0.0], [0.0, 0.0, 51.84]], "symbols": "Ge Se Se Ge Ge Se Se Ge Ge Se Se Ge Ge Se Se Ge Ge Se Se Ge Ge Se Se Ge Ge Se Se Ge Ge Se Se Ge Ge Se Se Ge Ge Se Se Ge Ge Se Se Ge Ge Se Se Ge Ge Se Se Ge Ge Se Se Ge Ge Se Se Ge Ge Se Se Ge Ge Se Se Ge Ge Se Se Ge Ge Se Se Ge Ge Se Se Ge Al Ti C Ti Al Ti C Ti Al Ti C Ti Al Ti C Ti Al Ti C Ti Al Ti C Ti Al Ti C Ti Al Ti C Ti Al Ti C Ti Al Ti C Ti Al Ti C Ti Al Ti C Ti Al Ti C Ti Al Ti C Ti Al Ti C Ti Al Ti C Ti Al Ti C Ti Al Ti C Ti", "substrate_atoms": 80, "positions_from_the_learned_potential_A": [[-0.95, 7.39, 6.78], [4.73, 4.54, 6.99], [-0.95, 6.83, 9.25], [-2.84, 5.12, 9.47], [6.62, 4.04, 12.3], [-2.84, 6.91, 12.56], [-0.95, 4.62, 14.79], [-2.84, 6.33, 15.06], [-0.95, 7.39, 17.75], [4.73, 4.52, 18.02], [-0.95, 6.81, 20.24], [-2.84, 5.1, 20.51], [6.62, 4.04, 23.2], [-2.84, 6.91, 23.47], [-0.95, 4.62, 25.7], [-2.84, 6.33, 25.96], [-1.2, 7.91, 28.1], [4.78, 5.05, 28.83], [-2.06, 7.37, 31.63], [-1.94, 4.44, 31.36], [2.83, 2.82, 6.78], [0.94, 4.54, 6.99], [2.84, 2.26, 9.25], [-6.63, 5.12, 9.47], [2.84, 4.04, 12.3], [0.95, 2.34, 12.56], [-4.73, 4.62, 14.79], [0.95, 1.75, 15.06], [2.84, 2.82, 17.75], [0.95, 4.52, 18.02], [2.84, 2.23, 20.24], [-6.62, 5.1, 20.51], [2.84, 4.04, 23.2], [0.95, 2.34, 23.47], [-4.73, 4.62, 25.7], [0.95, 1.75, 25.96], [2.95, 3.36, 29.05], [0.92, 4.88, 28.87], [-4.89, 5.73, 31.7], [0.73, 7.84, 31.31], [2.83, 7.39, 6.78], [-6.63, 4.54, 6.99], [2.84, 6.83, 9.25], [0.94, 5.12, 9.47], [-4.73, 4.04, 12.3], [0.95, 6.91, 12.56], [2.84, 4.62, 14.79], [0.95, 6.33, 15.06], [2.84, 7.39, 17.75], [-6.62, 4.52, 18.02], [2.84, 6.81, 20.24], [0.95, 5.1, 20.51], [-4.73, 4.04, 23.2], [0.95, 6.91, 23.47], [2.84, 4.62, 25.7], [0.95, 6.33, 25.96], [-4.77, 3.12, 28.15], [-6.71, 4.52, 29.1], [3.12, 6.97, 31.55], [0.43, 5.35, 31.33], [-0.95, 2.82, 6.78], [-2.84, 4.54, 6.99], [-0.95, 2.26, 9.25], [4.73, 5.12, 9.47], [-0.95, 4.04, 12.3], [-2.84, 2.34, 12.56], [6.62, 4.62, 14.79], [-2.84, 1.75, 15.06], [-0.95, 2.82, 17.75], [-2.84, 4.52, 18.02], [-0.95, 2.23, 20.24], [4.73, 5.1, 20.51], [-0.95, 4.04, 23.2], [-2.84, 2.34, 23.47], [6.62, 4.62, 25.7], [-2.84, 1.75, 25.96], [-0.91, 3.23, 28.06], [-2.8, 4.63, 28.98], [-1.02, 2.11, 31.5], [2.86, 3.92, 31.5], [-2.05, 7.07, 45.06], [-2.88, 5.55, 42.8], [3.86, 2.5, 41.63], [-2.02, 7.07, 40.46], [-2.85, 5.55, 38.19], [-2.02, 7.06, 35.92], [3.86, 2.5, 34.77], [-2.9, 5.58, 33.5], [0.47, 8.59, 45.06], [-0.35, 7.07, 42.8], [6.38, 4.02, 41.63], [0.5, 8.59, 40.46], [-0.33, 7.07, 38.19], [0.51, 8.58, 35.93], [6.38, 4.02, 34.75], [-0.37, 7.07, 33.6], [-4.58, 5.55, 45.06], [-5.4, 4.02, 42.8], [1.34, 0.98, 41.63], [-4.54, 5.55, 40.46], [-5.37, 4.03, 38.19], [-4.53, 5.53, 35.92], [1.34, 0.95, 34.78], [-5.41, 4.0, 33.54], [0.47, 5.55, 45.06], [-0.35, 4.02, 42.8], [-1.19, 5.55, 41.63], [0.5, 5.55, 40.46], [-0.33, 4.03, 38.19], [0.49, 5.55, 35.91], [-1.19, 5.53, 34.71], [-0.34, 4.0, 33.55], [2.99, 7.07, 45.06], [2.17, 5.55, 42.8], [1.34, 7.07, 41.63], [3.03, 7.07, 40.46], [2.2, 5.55, 38.19], [3.03, 7.08, 35.89], [1.34, 7.06, 34.73], [2.16, 5.51, 33.51], [-2.05, 4.02, 45.06], [-2.88, 2.5, 42.8], [-3.71, 4.02, 41.63], [-2.02, 4.02, 40.46], [-2.85, 2.5, 38.19], [-2.02, 4.03, 35.89], [-3.71, 4.02, 34.69], [-2.85, 2.54, 33.52], [2.99, 4.02, 45.06], [2.17, 2.5, 42.8], [1.34, 4.02, 41.63], [3.03, 4.02, 40.46], [2.2, 2.5, 38.19], [3.02, 4.05, 35.94], [1.32, 4.04, 34.78], [2.15, 2.5, 33.7], [5.52, 5.55, 45.06], [4.69, 4.02, 42.8], [3.86, 5.55, 41.63], [5.55, 5.55, 40.46], [4.72, 4.03, 38.19], [5.54, 5.55, 35.91], [3.85, 5.58, 34.72], [4.66, 4.02, 33.62], [0.47, 2.5, 45.06], [-0.35, 0.98, 42.8], [-1.19, 2.5, 41.63], [0.5, 2.5, 40.46], [-0.33, 0.98, 38.19], [0.5, 2.5, 35.95], [-1.18, 2.49, 34.76], [-0.33, 0.97, 33.61]], "relaxed_positions_A": [[-0.95, 7.39, 6.78], [4.73, 4.54, 6.99], [-0.95, 6.83, 9.25], [-2.84, 5.12, 9.47], [6.62, 4.04, 12.3], [-2.84, 6.91, 12.56], [-0.95, 4.62, 14.79], [-2.84, 6.33, 15.06], [-0.95, 7.39, 17.75], [4.73, 4.52, 18.02], [-0.95, 6.81, 20.24], [-2.84, 5.1, 20.51], [6.62, 4.04, 23.2], [-2.84, 6.91, 23.47], [-0.95, 4.62, 25.7], [-2.84, 6.33, 25.96], [-1.2, 7.88, 28.11], [4.8, 5.04, 28.83], [-2.03, 7.53, 31.71], [-1.87, 4.5, 31.47], [2.83, 2.82, 6.78], [0.94, 4.54, 6.99], [2.84, 2.26, 9.25], [-6.63, 5.12, 9.47], [2.84, 4.04, 12.3], [0.95, 2.34, 12.56], [-4.73, 4.62, 14.79], [0.95, 1.75, 15.06], [2.84, 2.82, 17.75], [0.95, 4.52, 18.02], [2.84, 2.23, 20.24], [-6.62, 5.1, 20.51], [2.84, 4.04, 23.2], [0.95, 2.34, 23.47], [-4.73, 4.62, 25.7], [0.95, 1.75, 25.96], [2.92, 3.36, 29.09], [0.93, 4.88, 28.69], [-4.84, 5.74, 31.78], [0.81, 7.85, 31.43], [2.83, 7.39, 6.78], [-6.63, 4.54, 6.99], [2.84, 6.83, 9.25], [0.94, 5.12, 9.47], [-4.73, 4.04, 12.3], [0.95, 6.91, 12.56], [2.84, 4.62, 14.79], [0.95, 6.33, 15.06], [2.84, 7.39, 17.75], [-6.62, 4.52, 18.02], [2.84, 6.81, 20.24], [0.95, 5.1, 20.51], [-4.73, 4.04, 23.2], [0.95, 6.91, 23.47], [2.84, 4.62, 25.7], [0.95, 6.33, 25.96], [-4.64, 3.06, 28.11], [-6.67, 4.4, 29.14], [3.23, 6.94, 31.64], [0.45, 5.41, 31.49], [-0.95, 2.82, 6.78], [-2.84, 4.54, 6.99], [-0.95, 2.26, 9.25], [4.73, 5.12, 9.47], [-0.95, 4.04, 12.3], [-2.84, 2.34, 12.56], [6.62, 4.62, 14.79], [-2.84, 1.75, 15.06], [-0.95, 2.82, 17.75], [-2.84, 4.52, 18.02], [-0.95, 2.23, 20.24], [4.73, 5.1, 20.51], [-0.95, 4.04, 23.2], [-2.84, 2.34, 23.47], [6.62, 4.62, 25.7], [-2.84, 1.75, 25.96], [-0.8, 3.23, 28.05], [-2.81, 4.57, 28.85], [-0.85, 2.22, 31.67], [2.74, 3.97, 31.56], [-2.02, 7.09, 45.18], [-2.84, 5.57, 42.93], [3.89, 2.52, 41.75], [-1.98, 7.09, 40.58], [-2.82, 5.57, 38.31], [-2.03, 7.09, 36.04], [3.86, 2.53, 34.87], [-2.89, 5.62, 33.62], [0.51, 8.62, 45.18], [-0.32, 7.09, 42.93], [6.42, 4.05, 41.75], [0.54, 8.62, 40.58], [-0.29, 7.1, 38.31], [0.51, 8.61, 36.04], [6.38, 4.04, 34.87], [-0.37, 7.08, 33.71], [-4.54, 5.57, 45.18], [-5.37, 4.05, 42.93], [1.37, 1.0, 41.75], [-4.51, 5.57, 40.58], [-5.34, 4.05, 38.31], [-4.53, 5.56, 36.02], [1.34, 0.98, 34.89], [-5.39, 4.03, 33.63], [0.51, 5.57, 45.18], [-0.32, 4.05, 42.93], [-1.15, 5.57, 41.75], [0.54, 5.57, 40.58], [-0.29, 4.05, 38.31], [0.51, 5.58, 36.04], [-1.19, 5.57, 34.86], [-0.33, 4.05, 33.71], [3.03, 7.09, 45.18], [2.2, 5.57, 42.93], [1.37, 7.09, 41.75], [3.06, 7.09, 40.58], [2.23, 5.57, 38.31], [3.04, 7.11, 36.0], [1.34, 7.09, 34.85], [2.17, 5.55, 33.65], [-2.02, 4.05, 45.18], [-2.84, 2.52, 42.93], [-3.68, 4.05, 41.75], [-1.98, 4.05, 40.58], [-2.82, 2.53, 38.31], [-2.02, 4.06, 36.02], [-3.7, 4.06, 34.8], [-2.82, 2.56, 33.65], [3.03, 4.05, 45.18], [2.2, 2.52, 42.93], [1.37, 4.05, 41.75], [3.06, 4.05, 40.58], [2.23, 2.53, 38.31], [3.02, 4.08, 36.05], [1.34, 4.06, 34.89], [2.15, 2.51, 33.77], [5.55, 5.57, 45.18], [4.73, 4.05, 42.93], [3.89, 5.57, 41.75], [5.59, 5.57, 40.58], [4.76, 4.05, 38.31], [5.54, 5.58, 36.04], [3.86, 5.61, 34.83], [4.67, 4.05, 33.74], [0.51, 2.52, 45.18], [-0.32, 1.0, 42.93], [-1.15, 2.52, 41.75], [0.54, 2.52, 40.58], [-0.29, 1.0, 38.31], [0.51, 2.52, 36.07], [-1.17, 2.52, 34.89], [-0.35, 0.99, 33.74]], "largest_force_eV_per_A": 0.062}, "notes_on_the_results": {"warnings": ["The Fermi level has reached r²SCAN's own conduction band, whose carriers hold it back, so the barriers are less sure. The edges are read just behind the relaxed atoms.", "The joined cell has rearranged, moving an atom of Ge in GeSe by 2.3 Å, and another search could end elsewhere.", "The crystals have begun to react or mix, and the values include that. These atoms have lost at least half of their shortest bonds to their own crystal, and are bonded to the other: 1 Se of GeSe (from Ge to Ti).", "The calculated cell of GeSe differs in shape from its measured one by over 5%, so the fit and the strains may not be the real crystal's."]}, "run_times": ["structure search with the learned potential PET-MAD and D3 (152 atoms): 287 s on 16 vCPUs (AMD EPYC).", "r²SCAN+rVV10 potentials and edges of a bulk crystal in our DFT code (8 atoms): 7 s on 16 vCPUs (AMD EPYC).", "HSE06 band edges of a bulk crystal in our DFT code (8 atoms): 10 s on 16 vCPUs (AMD EPYC).", "r²SCAN+rVV10 relaxation of a slab in our DFT code, 3 runs (72 to 152 atoms): 75 to 673 s each on 16 vCPUs (AMD EPYC).", "r²SCAN+rVV10 single point of a slab in our DFT code, 3 runs (72 to 152 atoms): 56 to 440 s each on 16 vCPUs (AMD EPYC)."]}